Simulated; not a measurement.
{"formula": "Y2O3", "space_group": "Ia-3", "property": "a dopant's or impurity's charge states, levels and formation energy", "of": {"defect": "Na on Y's site", "site": ["Y", "8a", 0, 0, 0]}, "series": ["Guests on Y's site in Y2O3 (Ia-3)", "Na on Y's site in different crystals"], "results": {"r²SCAN": {"method": {"name": "r²SCAN supercell at one k-point, searched from several starting structures in PBEsol, corrected for its size, and set against HSE06's band edges, with the energies of the states that are stable or nearly so from a larger supercell of 160 atoms", "program": "VASP 6.6.1 for the supercells and the alignment of the band edges, and our DFT code for the host's permittivities, gap in HSE06 and competing phases, with our own scripts for the search, the relaxations and the size correction", "known_error": "As it's run here, against 16 measured levels of s and p elements on a site (12 in Si or Ge), this method was 0.09 eV off on average, or 7% of the gap (34% at worst), where guessing mid-gap is 31% off. That passed our mark. It gave no value for 2 more. The tests of the method as it's run here weren't blind: the calculation, and our rules for which values count, were refined after results on those cases had been seen, though nothing was fitted to them. Localised holes have come out as much as 0.8 eV too deep, which for Zn in Ga₂O₃ was 108% of the measured depth. Formation energies were checked only for 8 interstitial 3d metals in Si, and were 0.43 eV (16%) from measured ones on average, and mostly too low.", "formation_energies": "They are VASP's, all raised by 0.02 eV, which is our DFT code's difference from it on single points at a charge of −2, each with its own elements. That is because VASP's PAW files here are lighter."}, "values": {"host_band_gap_in_HSE06_eV": 5.65, "stable_charges": null, "transition_levels": [{"charges": "+1/0", "above_valence_band_eV": null, "below_conduction_band_eV": null}, {"charges": "0/-1", "above_valence_band_eV": null, "below_conduction_band_eV": null}, {"charges": "-1/-2", "rests_on": "the carrier's orbital in the distorted cell without it, which avoids self-interaction", "above_valence_band_eV": 1.52, "below_conduction_band_eV": 4.14, "kind": "hole localised at the defect"}], "formation_energy_with_fermi_level_at_valence_band_top_eV": {"+1": 3.15, "0": null, "-1": 4.54, "-2": 6.05}, "formation_energy_with_fermi_level_in_mid_gap_eV": 0.4, "growth_for_these_energies": {"favours_the_defect": "most", "chemical_potentials_from_elements_at_0_K_eV": {"Na": -1.98, "Y": -8.04}, "in_equilibrium_with": ["O₂ gas at 1000 K and 1 bar", "solid NaYO₂ from the Materials Project"]}, "unpaired_electrons": {"+1": 1, "0": 0, "-1": 1, "-2": 0}, "capture_of_a_carrier": {"charge_before": -1, "captures": "electron", "zero_phonon_line_eV": 4.14, "relaxation_energy_eV": 1.12, "mean_phonon_energy_meV": 49, "huang_rhys_factor": 22.9, "classical_barrier_to_nonradiative_capture_eV": 2.02, "emission_peak_if_radiative_eV": 3.01, "emission_width_at_300_K_eV": 0.64}}, "bader_charges": {"method": "Bader's partition of r²SCAN's density in our DFT code, on VASP's structures and spins, in units of e. They are usually much smaller than formal charges.", "by_the_cell's_charge": {"+1": {"guest": 0.87, "atom_that_it_replaces": 2.22, "nearest_neighbours": [{"element": "O", "count": 6, "mean_charge": -1.15, "in_the_perfect_crystal": -1.47}]}, "−2": {"guest": 0.87, "atom_that_it_replaces": 2.22, "nearest_neighbours": [{"element": "O", "count": 6, "mean_charge": -1.46, "in_the_perfect_crystal": -1.47}]}}}, "second_code": {"method": "Our DFT code repeated the stable states in r²SCAN as single points on VASP's structures and spins, with its own PAW files and its own energies of the elements. It then searched each for a lower electronic state, with the spin free and the atoms held. The structures, the band edges, any change in a larger supercell and any hydrogen-like estimate are taken from the first calculation, so those aren't checked. For a localised carrier only the closed shell at its structure was repeated, since its energy is taken from that.", "levels_above_valence_band": {"(−1/−2)": {"VASP_eV": 1.52, "dft_eV": 1.51, "difference_as_percent_of_the_gap": -0.2}}, "formation_energy_from_the_elements_in_mid_gap": {"VASP_eV": 6.44, "dft_eV": 6.46, "difference_as_percent": 0.3}, "search_by_charge": {"+1": "It found no state more than 0.05 eV lower.", "−2": "It found no state more than 0.05 eV lower."}}}, "HSE06": {"method": {"name": "HSE06 supercell at one k-point, with the atoms relaxed from where r²SCAN left them after a search in PBEsol, and also from where the other hybrid did, and corrected for its size, with r²SCAN's changes of energy in a larger supercell of 160 atoms", "program": "Our DFT code, after the semilocal runs in VASP 6.6.1, with our own scripts for the search, the relaxations and the size correction", "known_error": "As it's run here, against 18 measured levels of s and p elements on a site (13 in Si or Ge), this method was 0.08 eV off on average, or 9% of the gap (36% at worst), and mostly too high, where guessing mid-gap is 32% off. That passed our mark. The tests of the method as it's run here weren't blind: the calculation, and our rules for which values count, were refined after results on those cases had been seen, though nothing was fitted to them. It usually binds a localised hole less deeply than the study in r²SCAN does."}, "values": {"host_band_gap_eV": 5.65, "stable_charges": null, "transition_levels": [{"charges": "+2/+1", "above_valence_band_eV": 0.65, "below_conduction_band_eV": 5.0}, {"charges": "+1/-1", "above_valence_band_eV": null, "below_conduction_band_eV": null}, {"charges": "-1/-2", "above_valence_band_eV": 1.12, "below_conduction_band_eV": 4.54}]}}, "DD-RSH-CAM": {"method": {"name": "DD-RSH-CAM supercell at one k-point, with the atoms relaxed from where r²SCAN left them after a search in PBEsol, and also from where the other hybrid did, and corrected for its size, with r²SCAN's changes of energy in a larger supercell of 160 atoms", "program": "Our DFT code, after the semilocal runs in VASP 6.6.1, with our own scripts for the search, the relaxations and the size correction", "known_error": "As it's run here, against 16 measured levels of s and p elements on a site (13 in Si or Ge), this method was 0.10 eV off on average, or 10% of the gap (42% at worst), and mostly too high, where guessing mid-gap is 31% off. That passed our mark. It gave no value for 2 more. The tests of the method as it's run here weren't blind: the calculation, and our rules for which values count, were refined after results on those cases had been seen, though nothing was fitted to them. Localised holes have come out over 1 eV too deep, which for Li in MgO is over 150% of the measured depth."}, "values": {"host_band_gap_eV": 7.08, "stable_charges": null, "transition_levels": [{"charges": "+3/+2", "above_valence_band_eV": 1.41, "below_conduction_band_eV": 5.67}, {"charges": "+2/+1", "above_valence_band_eV": 1.66, "below_conduction_band_eV": 5.42}, {"charges": "+1/-1", "above_valence_band_eV": null, "below_conduction_band_eV": null}, {"charges": "-1/-2", "above_valence_band_eV": 2.46, "below_conduction_band_eV": 4.62}], "capture_of_a_carrier": {"charge_before": -1, "captures": "electron", "zero_phonon_line_eV": 4.62, "relaxation_energy_eV": 1.46, "mean_phonon_energy_meV": 48, "huang_rhys_factor": 30.4, "classical_barrier_to_nonradiative_capture_eV": 1.71, "emission_peak_if_radiative_eV": 3.16, "emission_width_at_300_K_eV": 0.73}}}}, "agreement": "This defect has no settled list of stable charges in r²SCAN, HSE06 or DD-RSH-CAM, so the functionals aren't compared on those, or on whether it has donor or acceptor levels. Of the levels that can be compared, (−1/−2) differs most: r²SCAN, HSE06 and DD-RSH-CAM put it 27%, 20% and 35% of the way up their gaps, and differ by 15% of the gap. Levels that aren't settled in r²SCAN, HSE06 and DD-RSH-CAM are left out of this comparison, and may differ more. These results aren't independent: the hybrids start from r²SCAN's structures and spins, or from each other's, and try no other charge, and r²SCAN takes HSE06's band edges.", "formation_energy_from_the_elements_in_mid_gap": {"about": "The guest comes from its element at 0 K, and any atom that it replaces returns to its own, so no compound limits their chemical potentials. The Fermi level is in the middle of HSE06's gap, and each method has its own lowest charge there. The elements have r²SCAN's structures and magnetic orders in each method, but for weak moments and moves worth under 0.05 eV, and any change that r²SCAN found in a larger supercell is added in each. Unless it's noted otherwise, the r²SCAN and rev-vdW-DF2 values are VASP's, shifted by our DFT code's difference from it on single points in r²SCAN. The HSE06 value comes from the same code and supercells as its levels, with no dispersion forces. The rev-vdW-DF2 value comes from single points in VASP on r²SCAN's structures and spins, at each charge within 0.5 eV of the lowest in r²SCAN. HSE06's and rev-vdW-DF2's formation energies haven't been checked against measurements. HSE06's value rests on elemental Y, and a hybrid is poorly suited to a metal with partly filled d bands.", "r²SCAN": {"program": "VASP, shifted towards our DFT code", "charge": -2, "energy_eV": 6.46}, "HSE06": {"program": "our DFT code", "charge": -2, "energy_eV": 6.54, "by_charge_with_fermi_level_at_valence_band_top_eV": {"−1": 11.08, "−2": 12.2}}, "rev-vdW-DF2": {"program": "VASP, shifted towards our DFT code", "charge": -2, "energy_eV": 6.06}, "agreement": {"on_the_sign": "they agree", "spread_eV": 0.48, "spread_as_percent_of_the_mean_size": 8}}, "explaining_quantities": {"about": "These are for the first supercell, and the charges that came out stable, except those whose energy is only an estimate. Each functional relaxes from the last one's structure, and stops once it's predicted to gain under 8 meV more (16 in r²SCAN, after its first step), so distances may be a few hundredths of an Å off its own minimum, or still the last one's. One k-point can split bonds that should be equal, by as much as 6% for a soft centre in a narrow gap, and so a splitting of that size doesn't show a real distortion. A guest's move off its site may be false too. Orbitals are Kohn–Sham ones at the supercell's one k-point, which misses the band edges, and count from that functional's own valence-band top with no correction for the cell's charge, so they aren't transition levels. The nearest atoms needn't all be bonded.", "host_band_edges_on_r²SCAN's_structure_with_the_mean_potentials_aligned": {"r²SCAN": {"valence_band_top_eV": 0.0, "conduction_band_bottom_eV": 4.67}, "HSE06": {"valence_band_top_eV": -0.74, "conduction_band_bottom_eV": 4.92}}, "host_static_permittivity_in_r²SCAN_principal_values": [12.8, 12.8, 12.8], "r²SCAN": {"moments_and_shares": "within VASP's atomic spheres", "nearest_atoms_of_the_replaced_atom_Å": {"O": [2.28, 2.28, 2.28, 2.28, 2.28, 2.28]}, "by_charge": {"+1": {"is_settled": false, "nearest_atoms_Å": {"O": [2.25, 2.25, 2.32, 2.45, 2.47, 2.53]}, "guest_off_its_site_Å": 0.39, "largest_move_of_a_host_atom_Å": 1.98, "the_cell's_moment_μB": 1, "moment_on_the_guest_μB": 0.0, "highest_filled_orbital": {"eV": 0.12, "percent_on_the_guest": 0}, "lowest_empty_orbital": {"eV": 0.95, "percent_on_the_guest": 0}}, "-1": {"is_settled": false, "nearest_atoms_Å": {"O": [2.37, 2.41, 2.42, 2.45, 2.47, 2.55]}, "guest_off_its_site_Å": 0.11, "largest_move_of_a_host_atom_Å": 0.19, "percent_of_the_trapped_carrier_on_the_guest": 0}, "-2": {"is_settled": false, "no_atom_moved_in_this_functional": true, "nearest_atoms_Å": {"O": [2.44, 2.44, 2.45, 2.47, 2.47, 2.49]}, "guest_off_its_site_Å": 0.03, "largest_move_of_a_host_atom_Å": 0.19, "the_cell's_moment_μB": 0, "highest_filled_orbital": {"eV": 0.17, "percent_on_the_guest": 0}, "lowest_empty_orbital": {"eV": 5.12, "percent_on_the_guest": 0}}}}, "HSE06": {"moments_and_shares": "Hirshfeld's and Voronoi's, in our DFT code", "nearest_atoms_of_the_replaced_atom_Å": {"O": [2.28, 2.28, 2.28, 2.28, 2.28, 2.28]}, "by_charge": {"+4": {"is_settled": false, "nearest_atoms_Å": {"O": [2.15, 2.17, 2.25, 2.33, 2.51, 2.58]}, "guest_off_its_site_Å": 0.7, "largest_move_of_a_host_atom_Å": 1.37, "the_cell's_moment_μB": 0, "highest_filled_orbital": {"eV": -0.03, "percent_on_the_guest": 0}, "lowest_empty_orbital": {"eV": 4.6, "percent_on_the_guest": 2}}, "+2": {"is_settled": false, "nearest_atoms_Å": {"O": [2.27, 2.3, 2.44, 2.5, 2.52, 2.73]}, "guest_off_its_site_Å": 0.34, "largest_move_of_a_host_atom_Å": 2.18, "the_cell's_moment_μB": 0, "highest_filled_orbital": {"eV": 0.09, "percent_on_the_guest": 0}, "lowest_empty_orbital": {"eV": 4.79, "percent_on_the_guest": 4}}, "+1": {"is_settled": false, "nearest_atoms_Å": {"O": [2.23, 2.23, 2.3, 2.46, 2.5, 2.6]}, "guest_off_its_site_Å": 0.56, "largest_move_of_a_host_atom_Å": 1.69, "the_cell's_moment_μB": 1, "moment_on_the_guest_μB": 0.01, "highest_filled_orbital": {"eV": 0.13, "percent_on_the_guest": 0}, "lowest_empty_orbital": {"eV": 2.46, "percent_on_the_guest": 1}}, "-1": {"is_settled": false, "nearest_atoms_Å": {"O": [2.37, 2.43, 2.43, 2.45, 2.47, 2.58]}, "guest_off_its_site_Å": 0.13, "largest_move_of_a_host_atom_Å": 0.21, "the_cell's_moment_μB": 1, "moment_on_the_guest_μB": 0.01, "highest_filled_orbital": {"eV": 0.12, "percent_on_the_guest": 1}, "lowest_empty_orbital": {"eV": 1.75, "percent_on_the_guest": 1}}, "-2": {"is_settled": false, "nearest_atoms_Å": {"O": [2.45, 2.45, 2.46, 2.47, 2.48, 2.49]}, "guest_off_its_site_Å": 0.02, "largest_move_of_a_host_atom_Å": 0.2, "the_cell's_moment_μB": 0, "highest_filled_orbital": {"eV": 0.14, "percent_on_the_guest": 0}, "lowest_empty_orbital": {"eV": 6.13, "percent_on_the_guest": 1}}}}, "DD-RSH-CAM": {"moments_and_shares": "Hirshfeld's and Voronoi's, in our DFT code", "nearest_atoms_of_the_replaced_atom_Å": {"O": [2.28, 2.28, 2.28, 2.28, 2.28, 2.28]}, "by_charge": {"+4": {"is_settled": false, "nearest_atoms_Å": {"O": [2.13, 2.15, 2.27, 2.3, 2.56, 2.56]}, "guest_off_its_site_Å": 0.66, "largest_move_of_a_host_atom_Å": 1.37, "the_cell's_moment_μB": 0, "highest_filled_orbital": {"eV": -0.04, "percent_on_the_guest": 0}, "lowest_empty_orbital": {"eV": 6.38, "percent_on_the_guest": 2}}, "+3": {"is_settled": false, "nearest_atoms_Å": {"O": [2.19, 2.21, 2.37, 2.37, 2.59, 2.6]}, "guest_off_its_site_Å": 0.64, "largest_move_of_a_host_atom_Å": 1.79, "the_cell's_moment_μB": 3, "moment_on_the_guest_μB": 0.01, "highest_filled_orbital": {"eV": -0.09, "percent_on_the_guest": 0}, "lowest_empty_orbital": {"eV": 4.15, "percent_on_the_guest": 1}}, "+2": {"is_settled": false, "nearest_atoms_Å": {"O": [2.27, 2.31, 2.47, 2.52, 2.57, 2.74]}, "guest_off_its_site_Å": 0.34, "largest_move_of_a_host_atom_Å": 2.2, "the_cell's_moment_μB": 0, "highest_filled_orbital": {"eV": 0.11, "percent_on_the_guest": 1}, "lowest_empty_orbital": {"eV": 6.38, "percent_on_the_guest": 4}}, "+1": {"is_settled": false, "nearest_atoms_Å": {"O": [2.22, 2.23, 2.3, 2.54, 2.56, 2.58]}, "guest_off_its_site_Å": 0.55, "largest_move_of_a_host_atom_Å": 1.78, "the_cell's_moment_μB": 1, "moment_on_the_guest_μB": 0.0, "highest_filled_orbital": {"eV": 0.15, "percent_on_the_guest": 0}, "lowest_empty_orbital": {"eV": 4.83, "percent_on_the_guest": 1}}, "-1": {"is_settled": false, "nearest_atoms_Å": {"O": [2.36, 2.44, 2.46, 2.48, 2.49, 2.62]}, "guest_off_its_site_Å": 0.17, "largest_move_of_a_host_atom_Å": 0.23, "the_cell's_moment_μB": 1, "moment_on_the_guest_μB": 0.01, "highest_filled_orbital": {"eV": 0.14, "percent_on_the_guest": 1}, "lowest_empty_orbital": {"eV": 4.22, "percent_on_the_guest": 2}}, "-2": {"is_settled": false, "nearest_atoms_Å": {"O": [2.47, 2.47, 2.48, 2.49, 2.49, 2.5]}, "guest_off_its_site_Å": 0.02, "largest_move_of_a_host_atom_Å": 0.22, "the_cell's_moment_μB": 0, "highest_filled_orbital": {"eV": 0.16, "percent_on_the_guest": 1}, "lowest_empty_orbital": {"eV": 7.59, "percent_on_the_guest": 1}}}}}, "structure": {"host": {"relaxed_in": "r²SCAN", "relaxed_by": "our DFT code", "cell": {"a": 10.609}, "sites": [["Y", "8a", 0, 0, 0], ["Y", "24d", 0.2826, 0, 0.25], ["O", "48e", 0.0983, 0.1408, 0.6299]], "starting_structure": "a measured one from the Crystallography Open Database"}, "defect_in_r²SCAN": {"supercell_vectors_Å": [[0.0, 0.0, -10.609], [0.0, 10.609, 0.0], [10.609, 0.0, 0.0]], "the_16_nearest_atoms_from_the_guest_by_charge_Å": {"+1, not settled": [["O", -1.29, 1.45, 1.12], ["O", 1.38, -1.35, 1.15], ["O", -0.42, -0.33, -2.26], ["O", 1.48, 1.28, -1.47], ["O", -1.7, -1.6, 0.82], ["O", -1.34, 0.73, -2.02], ["Y", -2.41, -0.16, 2.29], ["Y", -0.12, -2.79, 1.94], ["Y", -2.78, 2.16, -0.26], ["Y", -0.13, 2.48, 2.66], ["Y", 2.87, -0.18, 2.31], ["Y", 0.02, 2.56, -2.69], ["Y", 2.71, -2.56, -0.15], ["Y", 2.24, -0.03, -3.03], ["O", 1.27, 0.85, 3.45], ["Y", 2.56, 2.83, -0.32]], "-1, not settled": [["O", 1.41, -1.16, 1.51], ["O", -1.2, 1.59, 1.36], ["O", 1.48, 1.46, -1.25], ["O", -1.66, -1.45, 1.06], ["O", 1.1, -1.59, -1.54], ["O", -1.48, 1.15, -1.73], ["Y", -0.07, -2.62, 2.19], ["Y", 2.57, -2.28, -0.08], ["Y", -2.34, 0.01, 2.54], ["Y", 2.23, -0.01, -2.71], ["Y", -2.69, 2.34, -0.01], ["Y", 0.05, 2.72, -2.43], ["Y", 2.94, -0.02, 2.54], ["Y", -0.06, 2.64, 2.9], ["Y", 2.59, 2.98, -0.1], ["Y", -2.69, -2.99, -0.08]], "-2, not settled": [["O", -1.17, 1.59, 1.44], ["O", 1.45, -1.17, 1.58], ["O", 1.59, 1.44, -1.18], ["O", -1.62, -1.48, 1.14], ["O", -1.47, 1.15, -1.63], ["O", 1.16, -1.63, -1.49], ["Y", -2.3, 0.0, 2.6], ["Y", -2.63, 2.27, -0.03], ["Y", -0.03, -2.63, 2.27], ["Y", 0.01, 2.6, -2.31], ["Y", 2.61, -2.31, -0.01], ["Y", 2.28, -0.03, -2.64], ["Y", -0.03, 2.62, 2.97], ["Y", 2.98, -0.04, 2.62], ["Y", 2.63, 2.97, -0.04], ["Y", -2.65, -3.0, 0.0]]}}}, "notes": {"on all the methods": ["Charges from +4 to −2 were calculated, in a supercell of 80 atoms whose images lie 10.6 Å apart. There, at one mean-value k-point, away from Γ, VASP relaxed 142 defect structures with PBEsol, and then, with r²SCAN, the best at each charge that the defect held. A relaxation stops, often at its first step in the second functional, once it is predicted to gain under 4 meV more in the first or 8 meV in the second (16 after its first step), and that gain is counted. One that runs out of steps may have up to 50 meV left. The size correction (after Kumagai and Oba) uses a static permittivity of 12.8. Of the structures in PBEsol, 52 began from random distortions on the reported site, at charges of +3, +2, +1, 0 and −2, and 20 of these came to no usable end. Where PBEsol left other forms near the best there, the lowest few were relaxed in r²SCAN too. Last, three in PBEsol began from the best structure of a nearby charge. That stage, with its finds carried to nearby charges, lowered the first supercell's own state by 0.06 eV at +1. Each of two sites of Y had its own search through the charges. The numbers here are for the site Y1, on which the defect costs least in PBEsol at a charge of −2.", "The levels on the other site are only for information, and are from r²SCAN's energies in the first supercell, counted from HSE06's valence-band top. On Y2 it costs 0.09 eV more in mid-gap, and has (0/−1) unsettled at 0.92 eV; (−1/−2) at 1.60 eV.", "Only the nearest neighbours are listed, so longer bonds may be left out.", "An element's sites are numbered in the order in which the structure lists them.", "Every value leaves out spin–orbit coupling, which in r²SCAN hardly changes the host's gap.", "The host was relaxed with its symmetry kept. On a coarser k-mesh that both codes took, VASP's gap with the supercell's PAW files differs from our DFT code's in HSE06 by −0.007 eV (−0.1%), and in DD-RSH-CAM by −0.018 eV (−0.3%).", "DD-RSH-CAM's share of exact exchange comes from the electronic permittivity in r²SCAN, and wasn't made self-consistent. Fitted to the screening in the random-phase approximation on r²SCAN's bands, its inverse range is 1.37 Å⁻¹.", "The search can still miss a lower structure. In 91 settled defects of a random sample, twelve further random starting structures at each charge that they held lowered the least energy at some Fermi level by over 0.1 eV in 11, in r²SCAN's first supercell. The median of those falls was 0.4 eV (17% of the gap), and the largest 1.9 eV. Counting unstable charges too, 27 of 424 states fell by over 0.1 eV. This record's values include no such further random structures.", "At a charge of +1, the stage with random starts replaced the search's earlier state, for a gain of under 0.5 eV. That earlier state didn't go on to any larger supercell or hybrid, where it could be the lower. ", "To scale any error here, 0.1 eV is 1.8% of this crystal's gap in HSE06. The tests and other runs of ours that the methods' notes cite mostly used earlier builds of the programs."], "on r²SCAN": ["Aligned by the mean electrostatic potential, HSE06's valence-band top lies 0.74 eV below r²SCAN's, and its conduction-band bottom 0.24 eV above r²SCAN's, whose gap is 4.67 eV with the supercell's settings. Unless it is said below, a deep level stays put while those edges move, so its depth changes by that edge's shift.", "With r²SCAN, VASP also relaxed the states that are stable or nearly so in a larger supercell, of 160 atoms whose images lie 15.0 Å apart, and corrected them likewise. That changed their energies by +0.02 eV at +1, +0.01 eV at 0, −0.01 eV at −1 with the hole trapped and 0.00 eV at −2. The results include those changes, while the structures and the relaxation that follows a capture are the first cell's. Any other charge takes the change of the nearest one that was repeated without a trapped carrier. Counting from the valence-band top, the first cell alone gave (+1/−1) unsettled at 0.70 eV; (−1/−2) at 1.51 eV.", "The charges' crossing (+1/−2) lies 0.97 eV above the valence-band top. At the level (−1/−2) the hole is localised on a single O (one with 1 Na and 3 Y neighbours). Its energy is taken from the orbital that it empties, in the distorted cell with that orbital filled, since r²SCAN would spread it out, and moves with the valence-band top from r²SCAN to HSE06.", "At a charge of −2, it has 6 O at 2.44 to 2.49 Å, where Y had 6 O at 2.28 Å. At a charge of +1, with one unpaired electron and 53% of the atoms' spin on one O, it has 6 O at 2.25 to 2.53 Å, where Y had 6 O at 2.28 Å, and lies 0.4 Å off the site, and one O atom has moved 2.0 Å off its site, and two O have formed a bond of 1.43 Å. At a charge of −1 the defect has the localised hole. 71% of its orbital is on one O, with 6% on another O nearby. The first O's 3 bonds to Y, of 2.17 to 2.27 Å, lengthen by between 0.11 and 0.15 Å, and its bond to Na, of 2.47 Å, lengthens by 0.08 Å.", "At a charge of 0 it or the atoms near it can rearrange, but the best such structure that was found misses being stable by 0.31 eV where it comes nearest: it has 6 O at 2.19 to 2.53 Å, where Y had 6 O at 2.28 Å, and lies 0.3 Å off the site, and two O have formed a bond of 1.55 Å.", "At a charge of −1 the defect can capture an electron from the conduction-band bottom, which frees 4.14 eV. The atoms then move, by 2.3 amu^½ Å in mass-weighted distance, and give 1.12 eV to phonons, so the emission peaks at 3.01 eV. Of that relaxation, 0.34 eV is the correction for the cell's size, mostly for the ions' polarisation beyond it. The motion and its forces are only those within the cell. By the forces that set off that motion, the phonons' mean energy is 49 meV, and so the Huang–Rhys factor is 23. That makes the band 0.55 eV wide at half its height in the cold, and 0.64 eV at 300 K. The two states' parabolas cross 2.0 eV up, which is the classical barrier to capture without light. Any error in HSE06's gap passes into these energies. Stiff modes rule the phonons' mean energy, so the Huang–Rhys factor is a lower bound. The electron is taken from its band's edge, though by this method it first traps itself in this crystal, by perhaps 0.41 eV, which would lower the zero-phonon line by as much. In our tests of an earlier version of this method in GaN, emission peaks were 0.15 to 0.9 eV too low, or 4 to 26% of its gap.", "These further numbers aren't settled. A state at a charge of +2 isn't counted, since this method can't put a further, loosely held hole on the same footing as the trapped first one. If it is counted, then by r²SCAN's own states, at +4, +3, +2, +1, 0, −1 and −2, without the trapped one, (+2/+1) lies 0.26 eV above the valence-band top.", "The closed shell at a charge of 0 came out unstable beside a stable open one, from whose structure it may not have been started. So a lower form or spin of it may have been missed, and its energy and levels aren't settled. By this method a hole also traps itself in the perfect crystal, by 0.51 eV, so no more than the rest of its depth binds it to the defect.", "These numbers aren't settled, and are only for information. The charges that came out stable are +1, −1 and −2. With the Fermi level at the valence-band top, the formation energy came out at 4.15 eV at a charge of 0. Counted from the valence-band top, the runs put the level (+1/−1) at 0.69 eV.", "O₂ is taken as no richer than at 1000 K and 1 bar, and all else is at 0 K. With the Fermi level less than 2.63 eV below the conduction-band bottom its energy is below zero, so it would form until it had pushed the Fermi level back.", "HSE06 often makes so wide a gap too narrow, by a few tenths of an eV or, in the widest, by over 2 eV, so levels may lie further from one edge or both than is given, and one just inside the true gap may be missed. The edges' error also passes into the formation energies of charged states, and of those with a shallow or localised carrier.", "The chemical potentials rest on energies at 0 K in r²SCAN, by our DFT code, of the elements, the host and any competing phases, each relaxed within its symmetry and searched for lower magnetic states in small cells. Those phases were picked from lists of known and predicted crystals by earlier calculations and learned potentials' estimates, so one may have been missed. Unmeasured cells that seem to be only the host with a little of the guest weren't counted.", "Between the charges +1 and −2 this Na's Bader charge changes by only 0.01 e, so the carriers that make that difference probably lie mostly on the host's atoms."], "on HSE06": ["Our DFT code then relaxed the perfect cell and nine of the defect's structures in HSE06, on the same lattice. The perfect cell's atoms hardly moved. The valence-band top and the gap of 5.65 eV are HSE06's by our DFT code for the crystal's own cell, whose atoms were relaxed likewise, but on a k-mesh and with its symmetry kept. That hardly changed the gap.", "The study in r²SCAN has these doubts. The closed shell at a charge of 0 came out unstable beside a stable open one, from whose structure it may not have been started. So a lower form or spin of it may have been missed, and its energy and levels aren't settled. By this method a hole also traps itself in the perfect crystal, by 0.51 eV, so no more than the rest of its depth binds it to the defect. The hybrid started only from its structures and what those became in the other hybrid, so a level beside a charge of 0 isn't settled here either.", "At a charge of +4, some of the holes are in a bond between the host's own O atoms. In HSE06 the lowest such bond that we found in the perfect crystal, calculated likewise, has its own level (+2/0) 0.46 eV above the valence-band top. The defect's state in HSE06 lies 0.86 eV higher than it would with such holes in such bonds far away (by that bond's energy in the first supercell), so they are taken as the host's, and that method counts no charge from +4 up. Whether a charge more positive than +2 is stable isn't known.", "At each structure's end our DFT code searched for a lower electronic state, with the net spin free. The atoms were held in that search, so it can miss a state that is lower only once they have moved. For the states that count it found none more than 0.03 eV lower.", "At a charge of +4 the defect was also relaxed from the structure and spin that it has in DD-RSH-CAM, which gave the state that counts, whose gain on relaxing is from there.", "With r²SCAN, VASP also relaxed the states that are stable or nearly so in a larger supercell, of 160 atoms whose images lie 15.0 Å apart, and corrected them likewise. That changed their energies by +0.02 eV at +1, +0.01 eV at 0, −0.01 eV at −1 and 0.00 eV at −2. HSE06 wasn't run in that cell, and its energies at those charges are given the same changes. Any other charge takes the change of the nearest one that was repeated without a trapped carrier. Where its own hole is spread and not trapped, that state takes the change of the one without it.", "As the Fermi level rises through the gap, the defect's charge seems to go from +4 to +2, then +1, then −1, then −2. (+4/+2) isn't settled, and came out 0.06 eV above the valence-band top and 5.59 eV below the conduction-band bottom. It takes more than one electron at once (negative U), and there the charge +3 lies 0.24 eV higher. (+2/+1) lies 0.65 eV above the valence-band top and 5.00 eV below the conduction-band bottom. (+1/−1) isn't settled, and came out 1.08 eV above the valence-band top and 4.57 eV below the conduction-band bottom. It takes more than one electron at once, but there the charge 0 lies 0.09 eV higher, so near that a negative U isn't shown. (−1/−2) lies 1.12 eV above the valence-band top and 4.54 eV below the conduction-band bottom.", "Counting from the valence-band top, the study from r²SCAN's energies, in the same gap, has (+1/−1) unsettled at 0.69 eV; (−1/−2) at 1.52 eV. That study's energy at a charge of −1 isn't plain r²SCAN's, whose self-interaction tends to spread a carrier. The trapped hole's energy is taken from its orbital, as calculated in the same structure without that carrier. Not all of that study's levels are settled.", "At a charge of −2, it has 6 O at 2.45 to 2.49 Å, where Y had 6 O at 2.28 Å. At a charge of −1, with one unpaired electron and 78% of the atoms' spin on one O, it has 6 O at 2.37 to 2.58 Å, where Y had 6 O at 2.28 Å. At a charge of +1, with one unpaired electron and 92% of the atoms' spin on two O, it has 6 O at 2.23 to 2.60 Å, where Y had 6 O at 2.28 Å, and lies 0.6 Å off the site, and one O atom has moved 1.7 Å off its site, and two O have formed a bond of 1.31 Å. At a charge of +2, it has 6 O at 2.27 to 2.73 Å, where Y had 6 O at 2.28 Å, and lies 0.3 Å off the site, and one O atom has moved 2.2 Å off its site, and two O have formed a bond of 1.42 Å. At a charge of +4, it has 6 O at 2.15 to 2.58 Å, where Y had 6 O at 2.28 Å, and lies 0.7 Å off the site, and one O atom has moved 1.4 Å towards the defect's site, and two O have formed a bond of 1.43 Å.", "At a charge of 0 it can rearrange, but the best such structure that was found misses being stable by 0.09 eV where it comes nearest: it has 6 O at 2.20 to 2.55 Å, where Y had 6 O at 2.28 Å, and lies 0.4 Å off the site, and 2 O atoms have moved 0.7 Å off their sites, and two O have formed a bond of 1.53 Å.", "The defect's own relaxation in HSE06 gained 0.06 eV at +4, 0.57 eV at +3, 1.56 eV at +2, 0.29 eV at +1, 0.04 eV at 0, 0.01 eV at −1 and 0.00 eV at −2. With self-interaction taken out, the study in r²SCAN traps a hole 1.52 eV from the valence-band top, at a charge of −1. Methods can differ by half an eV or more on such a carrier, even on one structure.", "The following capture's numbers are only for information, and aren't settled, since one of its two states isn't counted as stable. At a charge of +1 the defect can capture an electron from the conduction-band bottom, which frees 4.48 eV. The atoms then rearrange, by 10.3 amu^½ Å in mass-weighted distance, and give 1.77 eV to phonons, so the emission peaks at 2.71 eV. Of that relaxation, 0.35 eV is the correction for the cell's size, mostly for the ions' polarisation beyond it. The motion and its forces are only those within the cell. An atom moves by 1.5 Å or more, even to the nearest copy of the final structure. Any error in HSE06's gap passes into these energies. So this capture's relaxation may include a step from one well to another, which one pair of parabolas doesn't describe, and no phonon energy, Huang–Rhys factor, barrier or width is given. This capture is at the level (+1/0), 1.18 eV above the valence-band top and 4.48 eV below the conduction-band bottom. That isn't among the levels above, since the state at a charge of 0 misses being stable by 0.09 eV where it comes nearest. In that state, it has 6 O at 2.20 to 2.55 Å, where Y had 6 O at 2.28 Å, and lies 0.4 Å off the site, and 2 O atoms have moved 0.7 Å off their sites, and two O have formed a bond of 1.53 Å.", "That near the valence-band top, and at so high a charge, (+4/+2) may not lie in the gap at all, given the error of the correction for the cell's size.", "HSE06 often makes so wide a gap too narrow, by a few tenths of an eV or, in the widest, by over 2 eV, so levels may lie further from one edge or both than is given, and one just inside the true gap may be missed.", "The search can miss holes that are trapped on separate anions, and the hybrid was given a further start for them only where its notes say so, on one choice of atoms. So a state with several holes may lie lower than any here, by some tenths of an eV or more, which would move or add levels on the valence band's side.", "At a charge of +2, some of the holes are in a bond between the host's own O atoms. In HSE06 the lowest such bond that we found in the perfect crystal, calculated likewise, has its own level (+2/0) 0.46 eV above the valence-band top. The perfect crystal wasn't tried with several such bonds, which may attract each other, so a level at which a second one forms may still be the host's.", "This Na has no valence electron left to give once the defect's charge is −2, so at +2 and +4 the further holes are on the host's atoms."], "on DD-RSH-CAM": ["Our DFT code then relaxed the perfect cell and nine of the defect's structures in DD-RSH-CAM, on the same lattice. The perfect cell's atoms moved by up to 0.01 Å, which gained 0.03 eV, and the defect's structures were given the same moves beforehand. The valence-band top and the gap of 7.08 eV are DD-RSH-CAM's by our DFT code for the crystal's own cell, whose atoms were relaxed likewise, but on a k-mesh and with its symmetry kept. That hardly changed the gap. DD-RSH-CAM's share of exact exchange falls from 100% at short range to 27% at long range, which is the inverse of the crystal's electronic permittivity, and is half way between at 0.3 Å.", "The study in r²SCAN has these doubts. The closed shell at a charge of 0 came out unstable beside a stable open one, from whose structure it may not have been started. So a lower form or spin of it may have been missed, and its energy and levels aren't settled. By this method a hole also traps itself in the perfect crystal, by 0.51 eV, so no more than the rest of its depth binds it to the defect. The hybrid started only from its structures and what those became in the other hybrid, so a level beside a charge of 0 isn't settled here either.", "At a charge of +4, some of the holes are in a bond between the host's own O atoms. In DD-RSH-CAM the lowest such bond that we found in the perfect crystal, calculated likewise, has its own level (+2/0) 1.54 eV above the valence-band top. The defect's state in DD-RSH-CAM lies 0.87 eV higher than it would with such holes in such bonds far away (by that bond's energy in the first supercell), so they are taken as the host's, and that method counts no charge from +4 up. Whether a charge more positive than +3 is stable isn't known.", "At each structure's end our DFT code searched for a lower electronic state, with the net spin free. The atoms were held in that search, so it can miss a state that is lower only once they have moved. For the states that count it found none more than 0.03 eV lower.", "At a charge of +4 the defect was also relaxed from the structure and spin that it has in HSE06, which gave no clearly lower state that it holds tightly.", "With r²SCAN, VASP also relaxed the states that are stable or nearly so in a larger supercell, of 160 atoms whose images lie 15.0 Å apart, and corrected them likewise. That changed their energies by +0.02 eV at +1, +0.01 eV at 0, −0.01 eV at −1 and 0.00 eV at −2. DD-RSH-CAM wasn't run in that cell, and its energies at those charges are given the same changes. Any other charge takes the change of the nearest one that was repeated without a trapped carrier. Where its own hole is spread and not trapped, that state takes the change of the one without it.", "As the Fermi level rises through the gap, the defect's charge seems to go from +4 to +3, then +2, then +1, then −1, then −2. (+4/+3) isn't settled, and came out 0.87 eV above the valence-band top and 6.21 eV below the conduction-band bottom. (+3/+2) lies 1.41 eV above the valence-band top and 5.67 eV below the conduction-band bottom. (+2/+1) lies 1.66 eV above the valence-band top and 5.42 eV below the conduction-band bottom. (+1/−1) isn't settled, and came out 2.11 eV above the valence-band top and 4.97 eV below the conduction-band bottom. It takes more than one electron at once (negative U), and there the charge 0 lies 0.26 eV higher. (−1/−2) lies 2.46 eV above the valence-band top and 4.62 eV below the conduction-band bottom.", "Counting from the valence-band top, the study from r²SCAN's energies, in HSE06's gap of 5.7 eV, has (+1/−1) unsettled at 0.69 eV; (−1/−2) at 1.52 eV. That puts (−1/−2) 4.14 eV below HSE06's conduction-band bottom. That study's energy at a charge of −1 isn't plain r²SCAN's, whose self-interaction tends to spread a carrier. The trapped hole's energy is taken from its orbital, as calculated in the same structure without that carrier. Not all of that study's levels are settled.", "At a charge of −2, it has 6 O at 2.47 to 2.50 Å, where Y had 6 O at 2.28 Å. At a charge of −1, with one unpaired electron and 87% of the atoms' spin on one O, it has 6 O at 2.36 to 2.62 Å, where Y had 6 O at 2.28 Å. At a charge of +1, with one unpaired electron and 95% of the atoms' spin on two O, it has 6 O at 2.22 to 2.58 Å, where Y had 6 O at 2.28 Å, and lies 0.5 Å off the site, and one O atom has moved 1.8 Å off its site, and two O have formed a bond of 1.29 Å. At a charge of +2, it has 6 O at 2.27 to 2.74 Å, where Y had 6 O at 2.28 Å, and lies 0.3 Å off the site, and one O atom has moved 2.2 Å off its site, and two O have formed a bond of 1.39 Å. At a charge of +3, with three unpaired electrons and 90% of the atoms' spin on four O, it has 6 O at 2.19 to 2.60 Å, where Y had 6 O at 2.28 Å, and lies 0.6 Å off the site, and one O atom has moved 1.8 Å off its site, and two O have formed a bond of 1.30 Å.", "At a charge of 0 it can rearrange, but the best such structure that was found misses being stable by 0.26 eV where it comes nearest: it has 6 O at 2.20 to 2.59 Å, where Y had 6 O at 2.28 Å, and lies 0.3 Å off the site, and 2 O atoms have moved 0.7 to 0.8 Å off their sites, and two O have formed a bond of 1.48 Å.", "The defect's own relaxation in DD-RSH-CAM gained 6.15 eV at +4, 1.14 eV at +3, 2.74 eV at +2, 0.44 eV at +1, 0.10 eV at 0, 0.05 eV at −1 and 0.02 eV at −2. With self-interaction taken out, the study in r²SCAN traps a hole 1.52 eV from the valence-band top, at a charge of −1. Methods can differ by half an eV or more on such a carrier, even on one structure.", "At a charge of −1 the defect can capture an electron from the conduction-band bottom, which frees 4.62 eV. The atoms then move, by 2.9 amu^½ Å in mass-weighted distance, and give 1.46 eV to phonons, so the emission peaks at 3.16 eV. Of that relaxation, 0.34 eV is the correction for the cell's size, mostly for the ions' polarisation beyond it. The motion and its forces are only those within the cell. By the forces that set off that motion, the phonons' mean energy is 48 meV, and so the Huang–Rhys factor is 30. That makes the band 0.62 eV wide at half its height in the cold, and 0.73 eV at 300 K. The two states' parabolas cross 1.7 eV up, which is the classical barrier to capture without light. Any error in DD-RSH-CAM's gap passes into these energies. Stiff modes rule the phonons' mean energy, so the Huang–Rhys factor is a lower bound. This hybrid's light, as it's calculated here, wasn't checked against measurement.", "In our tests on oxides of Zn, Cd or main-group metals, DD-RSH-CAM's gap was usually wider than the measured one, in nine of them by 0.7 eV on average. So this gap may be too wide, and levels may lie nearer one edge or both than is given.", "The search can miss holes that are trapped on separate anions, and the hybrid was given a further start for them only where its notes say so, on one choice of atoms. So a state with several holes may lie lower than any here, by some tenths of an eV or more, which would move or add levels on the valence band's side.", "At a charge of +2, some of the holes are in a bond between the host's own O atoms. In DD-RSH-CAM the lowest such bond that we found in the perfect crystal, calculated likewise, has its own level (+2/0) 1.54 eV above the valence-band top. The perfect crystal wasn't tried with several such bonds, which may attract each other, so a level at which a second one forms may still be the host's.", "This Na has no valence electron left to give once the defect's charge is −2, so at +2 the further holes are on the host's atoms."]}, "run_times": ["HSE06 single point, with a search for lower states, in our DFT code, 2 runs (80 atoms): 332 to 388 s each on 8 vCPUs (AMD EPYC, Intel Xeon).", "HSE06 relaxation, with a search for lower states, in our DFT code, 11 runs (80 atoms): 232 to 12,162 s each on 8 vCPUs (AMD EPYC, Intel Xeon).", "HSE06 band edges of the host in our DFT code (40 atoms): 54 s on 16 vCPUs (AMD EPYC).", "HSE06 relaxation of the host's own cell in our DFT code (40 atoms): 318 s on 8 vCPUs (Intel Xeon).", "HSE06 band edges of the host in our DFT code (40 atoms): 151 s on 8 vCPUs (Intel Xeon).", "DD-RSH-CAM single point, with a search for lower states, in our DFT code, 2 runs (80 atoms): 528 to 711 s each on 8 vCPUs (AMD EPYC, Intel Xeon).", "DD-RSH-CAM relaxation, with a search for lower states, in our DFT code, 10 runs (80 atoms): 414 to 8,442 s each on 8 vCPUs (AMD EPYC, Intel Xeon).", "DD-RSH-CAM band edges of the host in our DFT code (40 atoms): 93 s on 16 vCPUs (AMD EPYC).", "DD-RSH-CAM relaxation of the host's own cell in our DFT code (40 atoms): 278 s on 8 vCPUs (AMD EPYC).", "DD-RSH-CAM band edges of the host in our DFT code (40 atoms): 675 s on 8 vCPUs (Intel Xeon).", "HSE06 single point of a reference in our DFT code, 2 runs (1 to 2 atoms): 18 to 32 s each on 8 vCPUs (AMD EPYC).", "r²SCAN single point, with a search for lower states, in our DFT code, 4 runs (80 atoms): 51 to 238 s each on 8 vCPUs (AMD EPYC, Intel Xeon).", "r²SCAN single point of a reference in our DFT code, 2 runs (1 to 2 atoms): 4 to 11 s each on 8 vCPUs (AMD EPYC, Intel Xeon)."]}